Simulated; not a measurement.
{"formula": "Cd4Te3S", "space_group": "Pmn2_1", "property": "point defect", "of": {"defect": "Cd vacancy", "site": ["Cd", "4b", 0.2339, 0.6756, 0.0019]}, "method": {"name": "r²SCAN+rVV10 supercell at one k-point, searched from several starting structures in PBEsol, corrected for its size, and set against HSE06's band edges", "program": "VASP 6.6.1, with our DFT code for the band edges and the permittivity, and pydefect 0.10.1 for the correction", "known_error": "This sort of defect wasn't checked systematically, but donors' levels deeper than 0.1 eV were 0.4 eV from measured ones on average, and anion vacancies' 0.6 eV, and localised holes were up to 0.8 eV too deep; formation energies were 0.5 eV off for Schottky and Frenkel pairs, nearly all in halides, and a like calculation of neutral oxygen vacancies was 0.8 eV off."}, "notes": ["Charges from +4 to −2 were calculated, in a supercell of 48 atoms whose images lie 10.7 Å apart. There, at one mean-value k-point, away from Γ, VASP relaxed 58 defect structures with PBEsol, and then, with r²SCAN+rVV10, the best at each charge that the defect held. A relaxation stops, often at its first step in the second functional, once it is predicted to gain under 4 meV more in the first or 8 meV in the second, and that gain is counted. One that runs out of steps may have up to 50 meV left. The size correction (after Kumagai and Oba) uses a static permittivity of 9.9 to 10.5 by axis. Of three sites it is on the one that is lowest at a charge of −2, by 0.00 and 0.04 eV in PBEsol. Its other charges were started only there, and on another site its levels may differ.", "At a charge of 0 or above, the vacancy's holes can bond the anions around it in many ways. So further starting structures brought those anions together, or moved one towards the empty site. The most promising new structures, if any, were also relaxed in r²SCAN+rVV10, and count where it finds them clearly lower. A still lower one isn't ruled out.", "The remaining notes are on the crystal's structure and ground state.", "The gap in r²SCAN+rVV10 is typically 20 to 30% too narrow, by our tests.", "With spin–orbit coupling a gap in r²SCAN+rVV10 is usually too narrow, so it needn't be nearer the real one than the gap without."], "caution": "Some of these results are doubtful; see the notes after them.", "values": {"host_band_gap_eV": 1.64, "stable_charges": [2, -1, -2], "further_charges_may_be_stable": true, "transition_levels": [{"charges": "+2/-1", "above_valence_band_eV": null, "below_conduction_band_eV": null}, {"charges": "-1/-2", "above_valence_band_eV": 0.81, "below_conduction_band_eV": 0.83, "kind": "hole localised at the defect"}], "formation_energy_with_fermi_level_at_valence_band_top_eV": {"+2": 1.37, "0": 1.99, "-1": 2.25, "-2": 3.06}, "formation_energy_with_fermi_level_in_mid_gap_eV": 1.43, "growth_for_these_energies": {"favours_the_defect": "most", "chemical_potentials_from_elements_at_0_K_eV": {"Cd": -1.03}, "in_equilibrium_with": ["the phases into which the crystal would decompose, in its place", "elemental Te", "solid CdTe from the Materials Project"]}, "opposite_growth": {"chemical_potentials_from_elements_at_0_K_eV": {"Cd": 0.0}, "in_equilibrium_with": ["the phases into which the crystal would decompose, in its place", "elemental Cd"], "adds_to_formation_energy_eV": 1.03}, "unpaired_electrons": {"+2": 0, "-1": 1, "-2": 0}, "capture_of_a_carrier": {"charge_before": -1, "captures": "electron", "zero_phonon_line_eV": 0.83, "relaxation_energy_eV": 0.41, "mean_phonon_energy_meV": 12, "huang_rhys_factor": 33.8, "classical_barrier_to_nonradiative_capture_eV": 0.11, "emission_peak_if_radiative_eV": 0.42, "emission_width_at_300_K_eV": 0.35}}, "structure": {"cell": {"a": 8.967, "b": 7.758, "c": 7.35}, "sites": [["Cd", "2a", 0, 0.1373, 0], ["Cd", "2a", 0, 0.8262, 0.4629], ["Cd", "4b", 0.2339, 0.6756, 0.0019], ["Te", "2a", 0, 0.1593, 0.6167], ["Te", "4b", 0.248, 0.3298, 0.1184], ["S", "2a", 0, 0.8284, 0.1166]], "relaxed_in": "r²SCAN+rVV10", "starting_structure": "a calculated one from the Alexandria database"}, "ground_state": {"method": "r²SCAN+rVV10", "program": "our DFT code", "energy_above_hull_meV_per_atom": 14, "magnetic_order": "none"}, "notes_on_the_results": {"notes": ["Aligned by the mean electrostatic potential, HSE06's valence-band top lies 0.24 eV below r²SCAN+rVV10's, and its conduction-band bottom 0.19 eV above r²SCAN+rVV10's, whose gap is 1.21 eV with the supercell's settings. These values leave out spin–orbit coupling, which narrows the ground state's gap by 0.19 eV. Unless it is said below, a deep level stays put while those edges move, so its depth changes by that edge's shift.", "The level (+2/−1) isn't settled, since if the localised hole comes out too deep, it comes out too near the valence band. The crossing (+2/−2) doesn't depend on that, and lies 0.42 eV above the valence-band top. At the level (−1/−2) the hole is localised on a single Te (one with 3 Cd neighbours). Its energy is taken from the orbital that it empties, in the distorted cell with that orbital filled, since r²SCAN would spread it out, and moves with the valence-band top from r²SCAN to HSE06.", "At a charge of −2, its nearest S (at first 2.55 Å away) moves about 0.1 Å inwards, and its 3 nearest Te (at first 2.83 Å away) move about 0.25 Å inwards. At a charge of +2, one Te atom nearby moves 3.5 Å, into the empty site, and then has 1 S at 2.72 Å and 2 Te at 2.88 to 2.91 Å. At a charge of −1 the defect has the localised hole. 57% of its orbital is on one Te, with 11% on another Te nearby. The first Te's 3 bonds to Cd, of 2.77 Å, lengthen by 0.08 Å. The Te moves 0.42 Å relative to those neighbours.", "At a charge of 0 it or the atoms near it can rearrange, but the best such structure that was found misses being stable by 0.03 eV where it comes nearest: one Te atom nearby moves 1.2 Å towards the site, and then has 1 Te at 2.83 Å and 2 Cd at 2.88 to 2.95 Å.", "These energies put the crystal 14 meV per atom above its competing phases of other formulas, which is within the functional's error, so it is taken as level with them, which narrows the chemical potentials' range or fixes them.", "At a charge of −1 the defect can capture an electron from the conduction-band bottom, which frees 0.83 eV. The atoms then move, by 7.9 amu^½ Å in mass-weighted distance, and give 0.41 eV to phonons, so the emission peaks at 0.42 eV. Of that relaxation, 0.08 eV is the correction for the cell's size, mostly for the ions' polarisation beyond it. The motion and its forces are only those within the cell. By the forces that set off that motion, the phonons' mean energy is 12 meV, and so the Huang–Rhys factor is 34. That makes the band 0.17 eV wide at half its height in the cold, and 0.35 eV at 300 K. The two states' parabolas cross 0.11 eV up, which is the classical barrier to capture without light. Any error in HSE06's gap passes into these energies. Stiff modes rule the phonons' mean energy, so the Huang–Rhys factor is a lower bound. In our tests in GaN, this method's emission peaks were 0.15 to 0.9 eV too low.", "These numbers aren't settled, and are only for information. Counted from the valence-band top, the runs put the level (+2/−1) at 0.30 eV.", "With the Fermi level less than 0.11 eV below the conduction-band bottom its energy is below zero, so it would form until it had pushed the Fermi level back.", "At a charge of +2 it has in effect become Te on Cd's site beside a vacancy of Te. No barrier to that change was calculated, so a plain vacancy may persist, with other levels. Only the nearest neighbours are listed, so longer bonds may be left out.", "The remaining notes are on the crystal's structure and ground state.", "The ground state's band edges weren't searched for again with spin–orbit coupling, so its gap with that may be too wide."]}, "run_times": {"this_property": ["Our DFT code, r²SCAN single point, 2 runs (16 atoms): 22 s (3×3×3 k-mesh) and 55 s (96 k-points) on 4 vCPUs (AMD EPYC).", "Our DFT code, r²SCAN single point with band energies (16 atoms, 3×3×3 k-mesh, bands at 57 k-points): 32 s on 16 vCPUs (AMD EPYC).", "Our DFT code, r²SCAN single point with band energies (16 atoms, 3×3×3 k-mesh, bands at 4 k-points): 27 s on 4 vCPUs (AMD EPYC).", "Our DFT code, HSE06 single point (16 atoms, 36 k-points): 2.6 min on 32 vCPUs (AMD EPYC).", "Our DFT code, r²SCAN single point with band energies (16 atoms, 54 k-points, bands at 4 k-points): 31 s on 4 vCPUs (AMD EPYC).", "Our DFT code, r²SCAN DFPT Γ-point phonons, permittivity and Born charges with their ground state (16 atoms, 54 k-points, 250-point k-mesh for the density and further k-points of its own for the field's response): 7.2 min on 16 vCPUs (AMD EPYC).", "pydefect, finite-size charge corrections, 56 runs: 2 to 3 s each on 4 vCPUs, summing to 2.0 min.", "Its runs, timed or not, include those on the perfect crystal, and any on an element, but not those behind its hull of competing phases."]}}